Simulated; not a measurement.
{"formula": "LaNi3Zn2", "space_group": "P6/mmm", "property": "plasma frequency and Fermi velocity", "method": {"name": "r²SCAN", "program": "Our DFT code and BoltzTraP2 26.3.1", "known_error": "In our tests on 28 metals, its plasma frequencies missed the measured ones by 13% in the median and were mostly too high, most of all in the magnets Fe and FeSn, at 1.7 and 2.6 times the measured."}, "notes": ["BoltzTraP2 interpolated the bands from 468 irreducible k-points. The sums over the Fermi surface are at 300 K, without spin–orbit coupling. The plasma frequency is Drude's, unscreened. All electrons are taken to have one mean free path λ, which isn't calculated. Correlations that make electrons heavier are left out."], "caution": "The crystal's structure or ground state is in some doubt; see the notes after the results.", "structure": {"cell": {"a": 5.237, "c": 3.846}, "sites": [["La", "1a", 0, 0, 0], ["Ni", "3g", 0.5, 0, 0.5], ["Zn", "2c", "1/3", "2/3", 0]], "relaxed_in": "r²SCAN", "starting_structure": "a calculated one from the Materials Project"}, "values": {"plasma_frequency_eV": 4.38, "rms_fermi_velocity_1e5_m_per_s": 4.93, "resistivity_times_mean_free_path_1e-16_ohm_m2": 13.5, "lowest_plasma_frequency_eV": 3.38, "highest_plasma_frequency_eV": 5.9, "resistivity_times_mean_free_path_along_best_axis_1e-16_ohm_m2": 8.43, "resistivity_times_mean_free_path_along_worst_axis_1e-16_ohm_m2": 19.4}, "ground_state": {"method": "r²SCAN", "program": "our DFT code", "energy_above_hull_meV_per_atom": 30, "magnetic_order": "none"}, "repeats": [{"of": "a sum over the Fermi surface", "report": ["Fermi surface at 300 K, on the structure that our DFT code relaxed, by BoltzTraP2 on VASP's bands in r²SCAN without spin–orbit coupling.", "The plasma frequency is 3.37 eV in the ab plane and 5.90 along c, with a root mean square of 4.38. The root-mean-square velocity is 4.93 × 10⁵ m/s. On its own k-mesh and at 300 K, this sum has 0.46 states per eV and atom at the Fermi level.", "With one mean free path for all electrons, the resistivity times that path is 19.4 × 10⁻¹⁶ Ω m² in the ab plane and 8.44 along c, with a harmonic mean of 13.5.", "Each run chooses its own uniform k-mesh, which here has 7,200 points, so part of any difference from another run may be the mesh's."], "run_times": {"this_calculation": ["BoltzTraP2, band interpolation and Boltzmann transport, 3 runs (6 atoms, 6 bands): from 5 s (84 irreducible k-points) to 7 s (468 irreducible k-points) on 4 vCPUs (AMD EPYC), summing to 18 s."]}}], "notes_on_the_results": {"notes": ["The plasma frequency is 3.38 eV in the ab plane and 5.90 along c, with a root mean square of 4.38. On their own k-mesh, these sums have 0.46 states per eV and atom at the Fermi level.", "The resistivity times λ is 19.4 × 10⁻¹⁶ Ω m² in the ab plane and 8.43 along c, with a harmonic mean of 13.5.", "The remaining notes are on the crystal's structure and ground state.", "The crystal lies 30 meV per atom above another structure of this formula, one built by analogy with a form of TbNi₃Ga₂, in space group P6/mmm too but with its atoms arranged differently."]}, "run_times": {"this_property": ["Our DFT code, r²SCAN single point with band energies, 4 runs (6 atoms, 640 k-points): from 10 s (bands at 84 k-points) to 20 s (bands at 320 k-points) on 4 vCPUs, summing to 66 s.", "Our DFT code, r²SCAN single point with band energies (6 atoms, 640 k-points, bands at 468 k-points): 13 s on 16 vCPUs (Intel Xeon).", "BoltzTraP2, band interpolation and Boltzmann transport, 3 runs (6 atoms, 6 bands): from 5 s (84 irreducible k-points) to 8 s (468 irreducible k-points) on 4 vCPUs (AMD EPYC), summing to 18 s.", "Together these used 9.1 vCPU-minutes."]}}